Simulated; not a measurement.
{"series": "Ions by the loss of OEt from Si(OEt)2X, in the gas", "what_changes": "the ligand X", "about": "These values are gathered from the members' own records, and the series may have further members that aren't given here. A pair of members is compared in the methods that have both. The methods disagree on it if two put it in opposite orders, each by more than any stated margin, and it's otherwise too close to tell if one is within that margin. Signs are counted likewise. A percentage is null where the mean size is within the margin. Agreement between methods doesn't show that they're right.", "quantities": [{"quantity": "the threshold at 0 K of dissociative attachment, with the electron on what is lost, in eV", "methods_and_checks": ["A threshold is the least energy that an electron has to bring for the parts at rest, with no barrier or resonance calculated, and a negative one means that the step gives out energy. Single points in PySCF, in a triple-zeta basis with diffuse functions (quadruple zeta for CCSD(T)), on ωB97X-D3(BJ) structures, with a shared spin–orbit shift and, unless the value is vertical, zero-point energy. A member may never have been made. Each ion has the lowest form that any start reached. Other isomers weren't searched for, and may lie lower. Thresholds of attachment aren't checked against measurements."], "members": [{"member": "e⁻ + SiH(OEt)2 → SiH(OEt) + OEt⁻ (X = H)", "ωB97M-V": 1.56, "PBE0-D3(BJ)": 1.81, "r²SCAN-D4": 1.89, "B2GP-PLYP-D3(BJ)": 1.76, "CCSD(T)": 1.67}, {"member": "e⁻ + SiMe(OEt)2 → SiMe(OEt) + OEt⁻ (X = Me)", "ωB97M-V": 1.58, "PBE0-D3(BJ)": 1.82, "r²SCAN-D4": 1.88, "B2GP-PLYP-D3(BJ)": 1.77, "CCSD(T)": 1.69}, {"member": "e⁻ + Si(OH)(OEt)2 → Si(OH)(OEt) + OEt⁻ (X = OH, hydroxo)", "ωB97M-V": 1.04, "PBE0-D3(BJ)": 1.3, "r²SCAN-D4": 1.38, "B2GP-PLYP-D3(BJ)": 1.24, "CCSD(T)": 1.18}, {"member": "e⁻ + Si(OEt)3 → Si(OEt)2 + OEt⁻ (X = OEt, ethoxo)", "ωB97M-V": 1.05, "PBE0-D3(BJ)": 1.3, "r²SCAN-D4": 1.38, "B2GP-PLYP-D3(BJ)": 1.25}], "agreement": {"margin": 0.05, "all methods": {"on_each_member's_sign": {"agree": 4, "disagree": 0}, "on_each_pair's_order": {"agree": 4, "disagree": 0, "too_close_to_tell": 2}}, "PBE0-D3(BJ) against ωB97M-V": {"on_each_member's_sign": {"agree": 4, "disagree": 0}, "on_each_pair's_order": {"agree": 4, "disagree": 0, "too_close_to_tell": 2}, "mean_difference": 0.25, "mean_absolute_difference_as_percent_of_the_mean_size": 19.1, "mean_absolute_difference_in_changes_between_members_as_percent_of_their_mean_size": 2.8}, "r²SCAN-D4 against ωB97M-V": {"on_each_member's_sign": {"agree": 4, "disagree": 0}, "on_each_pair's_order": {"agree": 4, "disagree": 0, "too_close_to_tell": 2}, "mean_difference": 0.325, "mean_absolute_difference_as_percent_of_the_mean_size": 24.9, "mean_absolute_difference_in_changes_between_members_as_percent_of_their_mean_size": 5.6}, "B2GP-PLYP-D3(BJ) against ωB97M-V": {"on_each_member's_sign": {"agree": 4, "disagree": 0}, "on_each_pair's_order": {"agree": 4, "disagree": 0, "too_close_to_tell": 2}, "mean_difference": 0.197, "mean_absolute_difference_as_percent_of_the_mean_size": 15.1, "mean_absolute_difference_in_changes_between_members_as_percent_of_their_mean_size": 1.4}, "CCSD(T) against ωB97M-V": {"on_each_member's_sign": {"agree": 3, "disagree": 0}, "on_each_pair's_order": {"agree": 2, "disagree": 0, "too_close_to_tell": 1}, "mean_difference": 0.12, "mean_absolute_difference_as_percent_of_the_mean_size": 8.6, "mean_absolute_difference_in_changes_between_members_as_percent_of_their_mean_size": 5.6}}}, {"quantity": "the threshold at 0 K of dissociative ionisation, in eV", "methods_and_checks": ["A threshold is the least energy that an electron has to bring for the parts at rest, with no barrier or resonance calculated, and a negative one means that the step gives out energy. Single points in PySCF, in a triple-zeta basis with diffuse functions (quadruple zeta for CCSD(T)), on ωB97X-D3(BJ) structures, with a shared spin–orbit shift and, unless the value is vertical, zero-point energy. A member may never have been made. Each ion has the lowest form that any start reached. Other isomers weren't searched for, and may lie lower. The check that follows covers only the members that are marked as within it. On 16 measured thresholds of dissociative ionisation (of halomethanes, three hydrides and three carbonyls), ωB97M-V is off by a mean of 0.25 eV (2.1%), which passes the limit of 3% that was set beforehand, as do its trends."], "members": [{"member": "e⁻ + SiH(OEt)2 → SiH(OEt)⁺ + OEt + 2 e⁻ (X = H)", "note": "OEt keeps 1 imaginary mode, of up to 64i cm⁻¹, which pushing the atoms that way didn't remove.", "ωB97M-V": 11.41, "PBE0-D3(BJ)": 11.42, "r²SCAN-D4": 11.41, "B2GP-PLYP-D3(BJ)": 11.52, "CCSD(T)": 11.67}, {"member": "e⁻ + SiMe(OEt)2 → SiMe(OEt)⁺ + OEt + 2 e⁻ (X = Me)", "note": "OEt keeps 1 imaginary mode, of up to 64i cm⁻¹, which pushing the atoms that way didn't remove.", "ωB97M-V": 10.95, "PBE0-D3(BJ)": 10.93, "r²SCAN-D4": 10.92, "B2GP-PLYP-D3(BJ)": 11.08, "CCSD(T)": 11.24}, {"member": "e⁻ + Si(OH)(OEt)2 → Si(OH)(OEt)⁺ + OEt + 2 e⁻ (X = OH, hydroxo)", "note": "OEt keeps 1 imaginary mode, of up to 64i cm⁻¹, which pushing the atoms that way didn't remove.", "ωB97M-V": 11.28, "PBE0-D3(BJ)": 11.26, "r²SCAN-D4": 11.23, "B2GP-PLYP-D3(BJ)": 11.4, "CCSD(T)": 11.56}, {"member": "e⁻ + Si(OEt)3 → Si(OEt)2⁺ + OEt + 2 e⁻ (X = OEt, ethoxo)", "note": "OEt keeps 1 imaginary mode, of up to 64i cm⁻¹, which pushing the atoms that way didn't remove.", "ωB97M-V": 10.97, "PBE0-D3(BJ)": 10.91, "r²SCAN-D4": 10.88, "B2GP-PLYP-D3(BJ)": 11.07}], "agreement": {"margin": 0.05, "all methods": {"on_each_member's_sign": {"agree": 4, "disagree": 0}, "on_each_pair's_order": {"agree": 5, "disagree": 0, "too_close_to_tell": 1}}, "PBE0-D3(BJ) against ωB97M-V": {"on_each_member's_sign": {"agree": 4, "disagree": 0}, "on_each_pair's_order": {"agree": 5, "disagree": 0, "too_close_to_tell": 1}, "mean_difference": -0.0225, "mean_absolute_difference_as_percent_of_the_mean_size": 0.2, "mean_absolute_difference_in_changes_between_members_as_percent_of_their_mean_size": 12.4}, "r²SCAN-D4 against ωB97M-V": {"on_each_member's_sign": {"agree": 4, "disagree": 0}, "on_each_pair's_order": {"agree": 5, "disagree": 0, "too_close_to_tell": 1}, "mean_difference": -0.0425, "mean_absolute_difference_as_percent_of_the_mean_size": 0.4, "mean_absolute_difference_in_changes_between_members_as_percent_of_their_mean_size": 17.2}, "B2GP-PLYP-D3(BJ) against ωB97M-V": {"on_each_member's_sign": {"agree": 4, "disagree": 0}, "on_each_pair's_order": {"agree": 5, "disagree": 0, "too_close_to_tell": 1}, "mean_difference": 0.115, "mean_absolute_difference_as_percent_of_the_mean_size": 1.0, "mean_absolute_difference_in_changes_between_members_as_percent_of_their_mean_size": 5.9}, "CCSD(T) against ωB97M-V": {"on_each_member's_sign": {"agree": 3, "disagree": 0}, "on_each_pair's_order": {"agree": 3, "disagree": 0}, "mean_difference": 0.277, "mean_absolute_difference_as_percent_of_the_mean_size": 2.5, "mean_absolute_difference_in_changes_between_members_as_percent_of_their_mean_size": 6.5}}}, {"quantity": "the threshold at 0 K of dissociative attachment, with the electron on what remains, in eV", "methods_and_checks": ["A threshold is the least energy that an electron has to bring for the parts at rest, with no barrier or resonance calculated, and a negative one means that the step gives out energy. Single points in PySCF, in a triple-zeta basis with diffuse functions (quadruple zeta for CCSD(T)), on ωB97X-D3(BJ) structures, with a shared spin–orbit shift and, unless the value is vertical, zero-point energy. A member may never have been made. Each ion has the lowest form that any start reached. Other isomers weren't searched for, and may lie lower. Thresholds of attachment aren't checked against measurements."], "members": [{"member": "e⁻ + SiH(OEt)2 → SiH(OEt)⁻ + OEt (X = H)", "note": "OEt keeps 1 imaginary mode, of up to 64i cm⁻¹, which pushing the atoms that way didn't remove.", "ωB97M-V": 2.84, "PBE0-D3(BJ)": 2.77, "r²SCAN-D4": 2.8, "B2GP-PLYP-D3(BJ)": 3.06, "CCSD(T)": 2.98}, {"member": "e⁻ + SiMe(OEt)2 → SiMe(OEt)⁻ + OEt (X = Me)", "note": "OEt keeps 1 imaginary mode, of up to 64i cm⁻¹, which pushing the atoms that way didn't remove.", "ωB97M-V": 3.13, "PBE0-D3(BJ)": 3.06, "r²SCAN-D4": 3.08, "B2GP-PLYP-D3(BJ)": 3.33, "CCSD(T)": 3.26}, {"member": "e⁻ + Si(OEt)3 → Si(OEt)2⁻ + OEt (X = OEt, ethoxo)", "note": "OEt keeps 1 imaginary mode, of up to 64i cm⁻¹, which pushing the atoms that way didn't remove.", "ωB97M-V": 2.91, "PBE0-D3(BJ)": 2.84, "r²SCAN-D4": 2.89, "B2GP-PLYP-D3(BJ)": 3.13}], "agreement": {"margin": 0.05, "all methods": {"on_each_member's_sign": {"agree": 3, "disagree": 0}, "on_each_pair's_order": {"agree": 3, "disagree": 0}}, "PBE0-D3(BJ) against ωB97M-V": {"on_each_member's_sign": {"agree": 3, "disagree": 0}, "on_each_pair's_order": {"agree": 3, "disagree": 0}, "mean_difference": -0.07, "mean_absolute_difference_as_percent_of_the_mean_size": 2.4, "mean_absolute_difference_in_changes_between_members_as_percent_of_their_mean_size": 0.0}, "r²SCAN-D4 against ωB97M-V": {"on_each_member's_sign": {"agree": 3, "disagree": 0}, "on_each_pair's_order": {"agree": 3, "disagree": 0}, "mean_difference": -0.0367, "mean_absolute_difference_as_percent_of_the_mean_size": 1.2, "mean_absolute_difference_in_changes_between_members_as_percent_of_their_mean_size": 10.3}, "B2GP-PLYP-D3(BJ) against ωB97M-V": {"on_each_member's_sign": {"agree": 3, "disagree": 0}, "on_each_pair's_order": {"agree": 3, "disagree": 0}, "mean_difference": 0.213, "mean_absolute_difference_as_percent_of_the_mean_size": 7.2, "mean_absolute_difference_in_changes_between_members_as_percent_of_their_mean_size": 6.9}, "CCSD(T) against ωB97M-V": {"on_each_member's_sign": {"agree": 2, "disagree": 0}, "on_each_pair's_order": {"agree": 1, "disagree": 0}, "mean_difference": 0.135, "mean_absolute_difference_as_percent_of_the_mean_size": 4.5, "mean_absolute_difference_in_changes_between_members_as_percent_of_their_mean_size": 3.4}}}]}